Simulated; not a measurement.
{"film": "amorphous GeSe₂", "guest": "La", "charge": "+1", "method": "Plane-wave PAW DFT in our DFT code, at Γ, in fixed periodic cells with one added atom of the guest. Many starts were proposed by a learned potential, and r²SCAN found every structure here, with a cutoff of 330 eV, coarse grids and a held total spin. Energies are single points at those structures, with a free spin and the program's search for lower electronic states, in r²SCAN, r²SCAN+rVV10 and PBEsol at 570 eV, and in HSE06 and DD-PBE0 at 510 eV. (The cutoffs are smooth, and the program's warnings quote their upper ends, 10% higher.) Another method may prefer another site, spin or path than r²SCAN's. DD-PBE0 is PBE0 with 1/ε∞ of exact exchange, here 0.18. A full shell with a wide gap was tested for a magnetic state only in r²SCAN. There is no spin–orbit coupling, and no thermal or zero-point term. A cell's highest filled and lowest empty Kohn–Sham levels are given where they lie at the guest, shifted for its images, which can put them outside the gap.", "cells": "The film is modelled by 6 periodic cells, with no surface, which were chosen from 10 for a low energy and a wide gap. First a learned NEP potential quenched them from the melt at a median rate of about 0.5 K/ps under 0.3 GPa, and the learned PET-MAD-S 1.6 annealed those. r²SCAN, in an earlier build of our DFT code, then aged each by keeping whichever of over 100 local disturbances lowered it, and r²SCAN+rVV10 relaxed it to zero stress. This record uses 3 of them. ", "check_against_measurements": "This film and charge haven't been checked. In the method's main check, which it missed, singly charged ions' barriers in SiO₂ and As₂Se₃ were about a quarter too low. Six looser comparisons were from 56% too low to 31% too high, and four disputed or doubtful measurements were missed by factors of 2 to 9.", "known_errors": "Cells' barriers scatter by a median 21% of their mean. A missed chain leaves a barrier too high, and a missed site too low. Searched twice as hard from another seed, 11 barriers under 2.8 eV moved by a mean of 7% (37% at worst). Higher ones are usually too high: 11 moved by a mean of 12% (39% at worst), mostly downwards. The RPA, at r²SCAN's structures, differed from 113 full shells' barriers by a mean of 4%, and VASP's r²SCAN from 14 barriers by 1%. In cells four times as large, 9 barriers at charge +1 moved by a mean of 1.4%, and 3 other saddles weren't found again. Real films have rarer and deeper traps, and other defects, than a few small cells do.", "film_alone": {"atoms_in_a_cell": {"Ge": 34, "Se": 68}, "density_g_per_cm3": 4.15, "r²SCAN_permittivity_at_Γ_as_a_median_of_three_cells": {"static": 7.86, "optical": 5.7}, "flaws_summed_over_these_cells": {"Ge with 2 bonds": 5, "Ge with 3 bonds": 3, "Se with 3 bonds": 4, "Se with 1 bonds": 1}}, "definitions": "A cell's barrier is the highest top on the lowest chain of hops found that takes the guest from its lowest site to a site at least 10 Å away, and counts from the lowest site. The search, in r²SCAN, pulled the guest from the low sites in many directions, ran elastic bands between some of them, converged the saddles that mattered, and relaxed to both sides of each. The other methods were run only at the first site and r²SCAN's one or two highest tops, so they can miss their own highest. It's that atom's own barrier, with no field and no other defect. The charge is the whole cell's, and the barrier has no correction for its images. The film's strain energy is that of its atoms as they stand, with the guest taken away, over the untouched film. Its lasting change compares the last site with the first, each emptied and relaxed. Two of the film's atoms count as bonded up to 0.33 Å over their covalent radii's sum, unless both are Si, Ge, B or P and they share two or more N, O or C neighbours. A bond is listed as broken or made only if their distance also changes by over 0.5 Å, and a metal's contacts with metals, Si or Ge aren't listed.", "this_charge's_mean_energy_over_the_stablest_at_mid-gap_eV": {"r²SCAN": 0.0, "HSE06": 0.0}, "mean_barrier_eV": {"r²SCAN": 2.35, "r²SCAN+rVV10": 2.36, "PBEsol": 2.38, "HSE06": 2.52, "DD-PBE0": 2.45}, "methods_spread_percent_of_r²SCAN's": 7, "methods_agree_on_the_cells'_order": false, "rates": {"about": "log₁₀ of the rate a second of such a move, from each method's mean barrier, with an assumed prefactor of 10¹³ a second, no field, and the film and the charge unchanged. An error of 0.2 eV is 1.5 powers of ten at 400 °C.", "100 °C": {"r²SCAN": -18.7, "r²SCAN+rVV10": -18.9, "PBEsol": -19.1, "HSE06": -21.0, "DD-PBE0": -20.1, "r²SCAN's_slowest_and_fastest_cells": [-20.1, -18.1]}, "400 °C": {"r²SCAN": -4.6, "r²SCAN+rVV10": -4.7, "PBEsol": -4.8, "HSE06": -5.9, "DD-PBE0": -5.3, "r²SCAN's_slowest_and_fastest_cells": [-5.4, -4.3]}}, "by_cell": {"cell 1": {"search": "7 paths that a learned potential proposed, 252 pulls (53 of them drawing together atoms of the film that had lost a bond) and 9 bands met 196 sites and 45 converged saddles, in 18,324 force calls, of which the last 4,696 gained little or nothing.", "barrier_eV": {"r²SCAN": 2.3, "r²SCAN+rVV10": 2.33, "PBEsol": 2.47, "HSE06": 2.44, "DD-PBE0": 2.41}, "r²SCAN": {"lowest_site": {"film's_bonds_changed": {"broken": {"Ge–Se": 4, "Se–Se": 1}, "made": {"Ge–Se": 6}}, "neighbours_Å": "Se 3.08, Se 3.10, Se 3.11, Se 3.13, Se 3.25, Se 3.30, Se 3.34, Se 3.35, Se 3.70", "guest's_Bader_charge_e": 1.88, "cell's_moment_μB": 0, "film's_strain_energy_eV": 1.96, "atoms_within_3.6_Å_of_the_guest_xyz": "Se 0.60 -2.54 1.64; Se -0.89 2.85 0.85; Se -1.60 -2.29 -1.36; Se -2.81 -0.40 1.33; Se 0.26 0.85 -3.12; Se 0.15 0.86 3.18; Se 2.21 -1.64 -1.90; Se 3.17 0.39 0.98"}, "highest_top": {"distance_from_the_lowest_site_Å": 5.8, "film's_bonds_changed_since_then": {"broken": {"Ge–Se": 2}, "made": {"Ge–Se": 1}}, "neighbours_Å": "Se 2.90, Se 2.98, Se 3.03, Se 3.05, Se 3.08", "guest's_Bader_charge_e": 1.9, "cell's_moment_μB": 0, "film's_strain_energy_eV": 2.25, "atoms_within_3.6_Å_of_the_guest_xyz": "Se 2.67 0.37 1.08; Se -2.63 0.50 1.31; Se -0.09 -2.18 2.10; Se -0.40 1.56 -2.59; Se 1.61 -1.50 -2.16; Ge 3.39 -0.21 -1.19"}, "hops": [{"top_eV": 1.92, "top_is": "the highest point of a pull or a band, as no saddle converged", "neighbours_at_the_top_Å": "Se 2.85, Se 2.86, Se 2.96, Se 2.99, Ge 3.05, Se 3.07, Ge 3.28, Se 3.87", "next_site_eV": 1.5, "neighbours_there_Å": "Se 2.92, Se 2.96, Se 2.97, Ge 3.02, Se 3.06, Se 3.14, Se 3.15", "guest_moves_Å": 1.4, "film's_largest_move_Å": 2.8, "lesser_sites_passed": 2}, {"top_eV": 1.68, "neighbours_at_the_top_Å": "Se 2.98, Se 2.99, Ge 3.04, Se 3.05, Se 3.11, Se 3.18, Se 3.19", "next_site_eV": 1.19, "neighbours_there_Å": "Se 3.08, Ge 3.10, Se 3.11, Se 3.16, Se 3.17, Se 3.23, Ge 3.24, Se 3.29, Se 3.37", "guest_moves_Å": 0.6, "film's_largest_move_Å": 2.2, "lesser_sites_passed": 3}, {"top_eV": 1.45, "neighbours_at_the_top_Å": "Se 2.94, Se 3.04, Se 3.06, Se 3.06, Se 3.09, Ge 3.17, Ge 3.30, Ge 3.50", "next_site_eV": 1.02, "neighbours_there_Å": "Se 2.97, Se 2.99, Se 3.01, Ge 3.09, Se 3.13, Se 3.18, Se 3.28", "guest_moves_Å": 2.7, "film's_largest_move_Å": 1.5, "lesser_sites_passed": 1}, {"top_eV": 2.3, "neighbours_at_the_top_Å": "Se 2.90, Se 2.98, Se 3.03, Se 3.05, Se 3.08", "next_site_eV": 1.16, "neighbours_there_Å": "Se 2.98, Se 3.07, Se 3.12, Se 3.13, Se 3.15, Se 3.15, Se 3.22, Se 3.42, Ge 3.52", "guest_moves_Å": 6.4, "film's_largest_move_Å": 1.5, "lesser_sites_passed": 5}, {"top_eV": 1.92, "neighbours_at_the_top_Å": "Se 2.92, Se 3.02, Se 3.08, Se 3.12, Se 3.18, Se 3.30, Se 3.78", "next_site_eV": 1.12, "neighbours_there_Å": "Se 3.06, Se 3.06, Se 3.16, Se 3.20, Se 3.21, Se 3.22, Se 3.29, Se 3.36, Se 3.60", "guest_moves_Å": 3.2, "film's_largest_move_Å": 1.2, "lesser_sites_passed": 1}], "film's_bonds_changed_at_the_end": {"broken": {"Ge–Se": 3}, "made": {"Ge–Se": 2}}, "lasting_change_in_the_film_eV": 0.43}}, "cell 2": {"search": "92 pulls and 4 bands met 92 sites and 19 converged saddles, in 7,097 force calls, of which the last 4,010 gained little or nothing.", "barrier_eV": {"r²SCAN": 2.45, "r²SCAN+rVV10": 2.47, "PBEsol": 2.39, "HSE06": 2.5, "DD-PBE0": 2.45}, "r²SCAN": {"lowest_site": {"film's_bonds_changed": {"broken": {"Ge–Se": 2}, "made": {"Ge–Se": 1}}, "neighbours_Å": "Se 2.96, Se 3.04, Se 3.10, Se 3.13, Se 3.17, Se 3.21, Se 3.36", "guest's_Bader_charge_e": 1.87, "cell's_moment_μB": 0, "film's_strain_energy_eV": 1.92, "atoms_within_3.6_Å_of_the_guest_xyz": "Se -0.96 -0.08 2.80; Se -0.57 1.36 -2.66; Se -2.98 -0.69 -0.50; Se 2.61 0.89 1.48; Se 0.05 -2.46 -2.00; Se -0.31 3.09 0.80; Se 1.83 -2.50 1.29"}, "highest_top": {"distance_from_the_lowest_site_Å": 11.0, "film's_bonds_changed_since_then": {"broken": {"Ge–Se": 1, "Se–Se": 1}, "made": {"Ge–Se": 1, "Se–Se": 1}}, "neighbours_Å": "Se 2.95, Se 3.02, Se 3.07, Se 3.22, Ge 3.30, Se 3.31, Ge 3.41, Se 3.48, Se 3.75", "guest's_Bader_charge_e": 1.88, "cell's_moment_μB": 0, "film's_strain_energy_eV": 3.35, "atoms_within_3.6_Å_of_the_guest_xyz": "Se -0.41 -2.54 1.45; Se 1.58 -1.83 -1.80; Se -0.67 2.88 0.81; Se 2.47 1.76 -1.07; Ge 1.63 -2.83 0.44; Se 2.81 -1.00 1.44; Ge 3.28 -0.40 -0.84; Se -2.65 -0.12 2.25"}, "hops": [{"top_eV": 1.38, "neighbours_at_the_top_Å": "Se 2.91, Se 2.97, Se 3.12, Se 3.21, Se 3.49", "next_site_eV": 1.13, "neighbours_there_Å": "Se 2.94, Se 3.04, Se 3.05, Se 3.11, Se 3.16, Se 3.69", "guest_moves_Å": 5.8, "film's_largest_move_Å": 0.7, "lesser_sites_passed": 2}, {"top_eV": 2.34, "neighbours_at_the_top_Å": "Se 2.91, Se 3.06, Se 3.29, Se 3.42, Se 3.54, Se 3.58", "next_site_eV": 1.49, "neighbours_there_Å": "Se 2.94, Se 3.00, Se 3.05, Se 3.16, Se 3.19, Se 3.27, Se 3.49", "guest_moves_Å": 3.8, "film's_largest_move_Å": 1.0}, {"top_eV": 2.34, "neighbours_at_the_top_Å": "Se 2.90, Se 2.97, Se 3.09, Se 3.18, Se 3.19, Se 3.55, Se 3.67", "next_site_eV": 1.46, "neighbours_there_Å": "Se 3.11, Se 3.13, Se 3.18, Se 3.20, Se 3.26, Se 3.30, Se 3.40, Ge 3.45, Se 3.48, Se 3.50, Ge 3.53, Ge 3.56", "guest_moves_Å": 3.5, "film's_largest_move_Å": 0.6}, {"top_eV": 2.45, "neighbours_at_the_top_Å": "Se 2.95, Se 3.02, Se 3.07, Se 3.22, Ge 3.30, Se 3.31, Ge 3.41, Se 3.48, Se 3.75", "next_site_eV": 1.98, "neighbours_there_Å": "Se 2.89, Se 3.06, Se 3.14, Se 3.15, Se 3.25, Se 3.42, Se 3.75", "guest_moves_Å": 3.9, "film's_largest_move_Å": 1.0, "lesser_sites_passed": 1}], "film's_bonds_changed_at_the_end": {"broken": {"Ge–Se": 1, "Se–Se": 1}, "made": {"Ge–Se": 1, "Se–Se": 1}}, "lasting_change_in_the_film_eV": -0.3}}, "cell 3": {"search": "5 paths that a learned potential proposed, 97 pulls and 6 bands met 102 sites and 22 converged saddles, in 8,357 force calls, of which the last 4,063 gained little or nothing.", "barrier_eV": {"r²SCAN": 2.31, "r²SCAN+rVV10": 2.29, "PBEsol": 2.27, "HSE06": 2.64, "DD-PBE0": 2.49}, "r²SCAN": {"lowest_site": {"film's_bonds_changed": {"broken": {"Se–Se": 1}}, "neighbours_Å": "Se 2.92, Se 2.94, Se 2.96, Se 3.11, Se 3.17, Se 3.23, Se 3.62", "guest's_Bader_charge_e": 1.83, "cell's_moment_μB": 0, "film's_strain_energy_eV": 2.71, "atoms_within_3.6_Å_of_the_guest_xyz": "Se -0.86 0.67 2.70; Se -2.42 -0.93 -1.38; Se 2.07 1.63 -1.36; Se 1.32 -2.24 -1.70; Se 2.29 -0.18 2.19; Se -1.43 2.84 -0.56; Ge -1.01 -2.41 -2.42; Ge 3.42 0.99 0.35"}, "highest_top": {"distance_from_the_lowest_site_Å": 3.9, "film's_bonds_changed_since_then": "none", "neighbours_Å": "Se 2.90, Se 2.99, Se 3.12, Se 3.22, Ge 3.29, Se 3.32, Se 3.44, Se 3.52", "guest's_Bader_charge_e": 1.88, "cell's_moment_μB": 0.0, "guest's_Hirshfeld_moment_μB": 0.01, "film's_strain_energy_eV": 2.63, "atoms_within_3.6_Å_of_the_guest_xyz": "Se 0.51 2.11 1.92; Se 0.27 -2.05 2.17; Se 1.85 1.66 -1.89; Se -2.88 0.04 1.44; Ge -2.05 -2.11 1.47; Se -1.93 -2.57 -0.85; Se 3.38 -0.59 -0.20; Se -1.00 -0.09 -3.37"}, "hops": [{"top_eV": 1.29, "top_is": "the highest point of a pull or a band, as no saddle converged", "neighbours_at_the_top_Å": "Se 2.88, Se 2.90, Se 2.93, Se 2.99, Se 3.60, Se 3.86", "next_site_eV": 0.01, "neighbours_there_Å": "Se 2.91, Se 2.94, Se 2.96, Se 3.10, Se 3.16, Se 3.21, Se 3.72", "guest_moves_Å": 0.1, "film's_largest_move_Å": 0.4, "lesser_sites_passed": 1}, {"top_eV": 2.31, "neighbours_at_the_top_Å": "Se 2.90, Se 2.99, Se 3.12, Se 3.22, Ge 3.29, Se 3.32, Se 3.44, Se 3.52", "next_site_eV": 0.94, "neighbours_there_Å": "Se 2.96, Se 3.06, Se 3.08, Se 3.15, Se 3.17, Se 3.30, Se 3.44", "guest_moves_Å": 4.6, "film's_largest_move_Å": 2.2, "lesser_sites_passed": 1}, {"top_eV": 1.66, "neighbours_at_the_top_Å": "Se 2.88, Se 2.94, Se 2.95, Se 3.01, Se 3.76, Se 3.86", "next_site_eV": 1.08, "neighbours_there_Å": "Se 2.98, Se 3.00, Se 3.07, Se 3.15, Se 3.17, Se 3.30, Se 3.40, Ge 3.51", "guest_moves_Å": 3.9, "film's_largest_move_Å": 1.2, "lesser_sites_passed": 3}, {"top_eV": 1.81, "neighbours_at_the_top_Å": "Se 3.01, Se 3.10, Se 3.11, Se 3.17, Se 3.21, Se 3.25, Se 3.60, Se 3.71", "next_site_eV": 0.84, "neighbours_there_Å": "Se 2.92, Se 3.00, Se 3.21, Se 3.22, Se 3.31, Se 3.38, Se 3.41, Ge 3.58, Se 3.70", "guest_moves_Å": 1.0, "film's_largest_move_Å": 1.5, "lesser_sites_passed": 1}, {"top_eV": 1.93, "neighbours_at_the_top_Å": "Se 2.98, Se 3.06, Se 3.20, Se 3.27, Se 3.27, Se 3.35, Se 3.41, Ge 3.66, Se 3.68", "next_site_eV": 0.72, "neighbours_there_Å": "Se 2.88, Se 3.04, Se 3.04, Se 3.08, Se 3.10, Se 3.17, Se 3.58", "guest_moves_Å": 5.7, "film's_largest_move_Å": 1.5, "lesser_sites_passed": 3}, {"top_eV": 1.8, "neighbours_at_the_top_Å": "Se 2.82, Se 2.99, Se 3.02, Se 3.11, Se 3.19, Se 3.30, Se 3.65", "next_site_eV": 1.38, "neighbours_there_Å": "Se 2.90, Se 3.02, Se 3.04, Se 3.12, Ge 3.19, Se 3.23, Se 3.25, Se 3.43, Se 3.75", "guest_moves_Å": 3.4, "film's_largest_move_Å": 1.8, "lesser_sites_passed": 4}], "film's_bonds_changed_at_the_end": {"broken": {"Ge–Se": 1}, "made": {"Se–Se": 1}}, "lasting_change_in_the_film_eV": 0.0}}}, "doubts": ["Some of these results are doubtful; see the notes after them."], "notes_on_the_results": {"doubts": ["At the lowest site in cell 1, the guest binds to or undoes a flaw of the cell's own (Ge with 2 bonds, Se with 3 bonds), which may hold some of the charge, and may be rarer in a real film.", "At the lowest site in cell 2, the guest binds to or undoes a flaw of the cell's own (Se with 3 bonds), which may hold some of the charge, and may be rarer in a real film.", "At the highest top in cell 3, in r²SCAN, r²SCAN+rVV10 and PBEsol, a hole lies in the film, or in a new bond between its anions.", "At the highest top in cell 3, the state in r²SCAN, r²SCAN+rVV10, PBEsol, HSE06 and DD-PBE0 has opposite spins on different atoms, but the structure was found without spin.", "At the lowest site in cell 3, the guest binds to or undoes a flaw of the cell's own (Se with 1 bonds), which may hold some of the charge, and may be rarer in a real film."]}, "run_times": ["further relaxations at one charge, in r²SCAN at the searches' cutoff, in our DFT code, 3 runs (103 atoms): 140 to 165 s each on one H100.", "a stretch of the search for hops, in r²SCAN at the searches' cutoff, in our DFT code, 5 runs (103 atoms): 418 to 1,728 s each on one H100.", "searches for saddles and their ends with a learned potential, and not DFT, 4 runs (103 atoms): 521 to 873 s each on one shared H100.", "saddles from proposed paths, in r²SCAN at the searches' cutoff, in our DFT code, 2 runs (103 atoms): 179 to 280 s each on one H100.", "bands that could complete a lower chain, in r²SCAN at the searches' cutoff, in our DFT code, 2 runs (103 atoms): 44 to 97 s each on one H100.", "relaxations of the film with the guest taken out, in r²SCAN at the searches' cutoff, in our DFT code, 4 runs (102 atoms): 632 to 1,830 s each on 4 vCPUs (AMD EPYC, AMD EPYC 9755).", "single points in r²SCAN, with the search for lower states, in our DFT code, 12 runs (102 to 103 atoms): 327 to 4,777 s each on 8 vCPUs (AMD EPYC 9755).", "single points in r²SCAN, then r²SCAN+rVV10, then PBEsol, with the search for lower states, in our DFT code, 7 runs (103 atoms): 442 to 1,746 s each on 8 vCPUs (AMD EPYC 9755).", "single points in HSE06, then DD-PBE0, with the search for lower states, in our DFT code, 7 runs (103 atoms): 50 to 67 s each on one H100."]}